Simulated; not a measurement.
{"formula": "CdZn4O5", "space_group": "I-4m2", "property": "shifts of the vibrations at Γ with pressure", "method": {"name": "harmonic modes at Γ, from force constants by perturbation theory in r²SCAN, in cells with 2% less and more volume, with the shape and atoms relaxed", "program": "The DFT code, with our own scripts for the modes and their slopes", "known_error": "In our tests on 14 insulators without moments, half of 62 measured slopes, all under 10 cm⁻¹ per GPa, were met within 0.4, and nine in ten within 1.1."}, "notes": ["A Grüneisen parameter is −d ln ν/d ln V, and a slope is that times the frequency over the bulk modulus, both at zero pressure and 0 K.", "In our tests, two codes' Grüneisen parameters differed by up to 0.15 for lines above 170 cm⁻¹, and mostly by up to 0.4 for those from 90 to 150, and none under 90 was compared. For a line near 90 cm⁻¹ that pressure softens fast, they were −5.9 and −4.4.", "Polar modes are taken at their transverse frequencies.", "The remaining notes are on the crystal's structure and ground state.", "The gap of an oxide of Zn, Cd, In or tetravalent Sn in r²SCAN is often half the real one."], "values": {"highest_mode_slope_cm-1_per_GPa": 5.0, "highest_mode_gruneisen_parameter": 1.3, "least_gruneisen_parameter_of_modes_from_50_cm-1": -3.4, "modes": [{"frequency_cm-1": 57, "symmetry": "E", "allowed_in": "Raman and infrared", "gruneisen_parameter": -3.4, "slope_cm-1_per_GPa": -1.4, "kinetic_energy_and_motion": "Cd 52%, Zn 36%"}, {"frequency_cm-1": 82, "symmetry": "E", "allowed_in": "Raman and infrared", "gruneisen_parameter": -1.0, "slope_cm-1_per_GPa": -0.6, "kinetic_energy_and_motion": "Zn 75%"}, {"frequency_cm-1": 110, "symmetry": "E", "allowed_in": "Raman and infrared", "gruneisen_parameter": -1.1, "slope_cm-1_per_GPa": -0.8, "kinetic_energy_and_motion": "Zn 84%"}, {"frequency_cm-1": 129, "symmetry": "E", "allowed_in": "Raman and infrared", "gruneisen_parameter": -0.9, "slope_cm-1_per_GPa": -0.8, "kinetic_energy_and_motion": "Zn 90%"}, {"frequency_cm-1": 135, "symmetry": "B2", "allowed_in": "Raman and infrared", "gruneisen_parameter": 1.4, "slope_cm-1_per_GPa": 1.3, "kinetic_energy_and_motion": "Zn 46%, Cd 42%"}, {"frequency_cm-1": 151, "symmetry": "A1", "allowed_in": "Raman", "gruneisen_parameter": 1.4, "slope_cm-1_per_GPa": 1.4, "kinetic_energy_and_motion": "Zn 86%"}, {"frequency_cm-1": 232, "symmetry": "B2", "allowed_in": "Raman and infrared", "gruneisen_parameter": 1.25, "slope_cm-1_per_GPa": 2.1, "kinetic_energy_and_motion": "Zn 71%, Cd 26%"}, {"frequency_cm-1": 242, "symmetry": "A1", "allowed_in": "Raman", "gruneisen_parameter": 1.2, "slope_cm-1_per_GPa": 2.1, "kinetic_energy_and_motion": "Zn 97%"}, {"frequency_cm-1": 355, "symmetry": "E", "allowed_in": "Raman and infrared", "gruneisen_parameter": 1.49, "slope_cm-1_per_GPa": 3.8, "kinetic_energy_and_motion": "O 88%"}, {"frequency_cm-1": 383, "symmetry": "B2", "allowed_in": "Raman and infrared", "gruneisen_parameter": 2.06, "slope_cm-1_per_GPa": 5.6, "kinetic_energy_and_motion": "O 82%, Zn 16%; stretches Zn–O"}, {"frequency_cm-1": 402, "symmetry": "E", "allowed_in": "Raman and infrared", "gruneisen_parameter": 2.05, "slope_cm-1_per_GPa": 5.9, "kinetic_energy_and_motion": "O 83%, Zn 16%; stretches Zn–O"}, {"frequency_cm-1": 417, "symmetry": "E", "allowed_in": "Raman and infrared", "gruneisen_parameter": 2.07, "slope_cm-1_per_GPa": 6.1, "kinetic_energy_and_motion": "O 85%, Zn 15%; stretches Zn–O"}, {"frequency_cm-1": 450, "symmetry": "E", "allowed_in": "Raman and infrared", "gruneisen_parameter": 1.9, "slope_cm-1_per_GPa": 6.1, "kinetic_energy_and_motion": "O 89%; stretches Zn–O"}, {"frequency_cm-1": 470, "symmetry": "E", "allowed_in": "Raman and infrared", "gruneisen_parameter": 1.85, "slope_cm-1_per_GPa": 6.2, "kinetic_energy_and_motion": "O 90%; stretches Zn–O"}, {"frequency_cm-1": 531, "symmetry": "B2", "allowed_in": "Raman and infrared", "gruneisen_parameter": 1.3, "slope_cm-1_per_GPa": 4.9, "kinetic_energy_and_motion": "O 97%; stretches Zn–O"}, {"frequency_cm-1": 533, "symmetry": "A1", "allowed_in": "Raman", "gruneisen_parameter": 1.33, "slope_cm-1_per_GPa": 5.0, "kinetic_energy_and_motion": "O 97%; stretches Zn–O"}, {"frequency_cm-1": 537, "symmetry": "A1", "allowed_in": "Raman", "gruneisen_parameter": 1.24, "slope_cm-1_per_GPa": 4.7, "kinetic_energy_and_motion": "O 86%; stretches Zn–O"}, {"frequency_cm-1": 544, "symmetry": "B2", "allowed_in": "Raman and infrared", "gruneisen_parameter": 1.3, "slope_cm-1_per_GPa": 5.0, "kinetic_energy_and_motion": "O 88%; stretches Zn–O"}], "bulk_modulus_GPa": 140, "percent_change_of_axes_for_1_percent_of_volume": {"a": 0.36, "c": 0.28}}, "structure": {"cell": {"a": 3.276, "c": 23.46}, "sites": [["Cd", "2a", 0, 0, 0], ["Zn", "4e", 0, 0, 0.2028], ["Zn", "4e", 0, 0, 0.3914], ["O", "2c", 0, 0.5, 0.25], ["O", "4f", 0, 0.5, 0.0615], ["O", "4f", 0, 0.5, 0.6557]], "relaxed_in": "r²SCAN", "starting_structure": "a calculated one, made by putting other elements into a structure from the Materials Project or the Crystallography Open Database and relaxing it with the learned potential PET-OMat"}, "ground_state": {"method": "r²SCAN", "program": "dft", "energy_above_hull_meV_per_atom": 38, "magnetic_order": "none"}, "notes_on_the_results": {"notes": ["A separate calculation of its harmonic spectrum, by frozen waves, found no imaginary mode at its own wavevectors."]}, "run_times": {"this_property": ["r²SCAN relaxation in a fixed cell, 5 runs (10 atoms, 288 k-points): from 17 s (1 step) to 30 s (4 steps) on 4 vCPUs (AMD EPYC), summing to 1.8 min.", "r²SCAN DFPT Γ-point phonons with their ground state, 4 runs (10 atoms): from 35 s (288 k-points) to 97 s (1,323 k-points) on 16 vCPUs (AMD EPYC), summing to 5.3 min.", "Together these used 92 vCPU-minutes."]}}